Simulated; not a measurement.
{"formula": "Y2Ru4IrB4", "space_group": "Fmmm", "property": "surface energy and work function", "of": {"face": "(1 1 1)", "termination": "half a plane of Ru, with Y at 0.62 Å beneath it as cut"}, "method": {"name": "r²SCAN on a slab", "program": "dft", "known_error": "In our r²SCAN tests, work functions were 0.2 eV too low on average and up to 0.7 (37 faces of 16 crystals), and five elements' mean surface energies within 21% of measurement; compounds' are untested."}, "notes": ["The surface stress is rough: in our test on one face of a metal, it went from 0.8 to 1.9 N/m with the mesh and the thickness.", "The cut leaves half of one plane on each side, and a face that ends in a whole plane can have very different values.", "The slab is bare and stoichiometric. A learned potential (PET-OMat) chose its cut and starting positions, from which r²SCAN relaxed it. A reconstruction may have been missed, and no other thickness was tried.", "The values leave out spin–orbit coupling."], "structure": {"cell": {"a": 5.492, "b": 9.496, "c": 11.534}, "sites": [["Y", "8i", 0, 0, 0.3599], ["Ru", "8e", 0.25, 0.25, 0], ["Ru", "8f", 0.25, 0.25, 0.25], ["Ir", "4a", 0, 0, 0], ["B", "16m", 0, 0.1651, 0.1316]], "relaxed_in": "r²SCAN", "starting_structure": "a calculated one from the Open Quantum Materials Database", "slab": {"atoms": 66, "thickness_A": 13.2, "surface_cell": {"a": 5.49, "b": 12.77, "gamma": 102.4}}}, "values": {"surface_energy_J_per_m2": 2.29, "work_function_eV": 3.65, "tensile_surface_stress_averaged_over_directions_N_per_m": 1.5, "outer_atoms_move_out_from_slab_middle_A": {"Ru": -0.19}}, "ground_state": {"method": "r²SCAN", "program": "dft", "energy_above_hull_meV_per_atom": 13, "magnetic_order": "none"}, "notes_on_the_results": {"notes": ["The cut breaks 17.5 Y–B (3.16 to 3.18 Å), 17.5 Y–Ru (3.02 to 3.18 Å), 11.7 Ru–B (2.10 to 2.20 Å), 8.8 Ru–Ru (2.75 to 2.88 Å), 5.8 Y–Ir (3.19 Å), 5.8 Y–Y (3.23 to 3.74 Å) and 2.9 Ru–Ir (2.74 Å) bonds per nm², for the two new faces together.", "Another cut of this face gives 2.31 J/m², as the mean of its two sides."]}, "run_times": {"this_property": ["The learned potential PET-OMat, first guess at the structure, which DFT may not use (11 atoms): 7 s on 4 vCPUs (Intel Xeon).", "The learned potential PET-OMat, screening and relaxations of candidate slabs, 3 runs (at most 112 atoms): from 50 s (1 face) to 5.2 min (14 faces) on 16 vCPUs, summing to 7.2 min.", "r²SCAN relaxation in a fixed cell, 5 runs (cell with vacuum): from 18 s (22 atoms, 49 k-points, 5 steps) to 3.5 min (33 atoms, 42 k-points, 8 steps) on 16 vCPUs, summing to 8.4 min.", "r²SCAN single point, 10 runs: from 29 s (11 atoms, 1,400 k-points) to 2.1 min (33 atoms, 90 k-points, cell with vacuum) on 16 vCPUs, summing to 11 min.", "Together these used 7.0 vCPU-hours.", "These runs were for 5 cuts of its faces together."]}}